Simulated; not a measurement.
{"formula": "CsIBr6", "space_group": "C2/m", "property": "spin–orbit splittings at the band edges", "method": {"name": "r²SCAN with spin–orbit coupling", "program": "dft", "known_error": "In our tests on 11 semiconductors with no atom heavier than tellurium, r²SCAN's split-off energies were typically 5% under the measured ones (in Carrier and Wei, arXiv:cond-mat/0403409), while its gaps are usually too narrow, and its spin splittings have had only one test against measurement (Sakano et al., arXiv:1205.3005)."}, "notes": ["The bands, and so the gap, were made self-consistent with spin–orbit coupling, with no atom moved.", "The crystal has an inversion, which with time reversal keeps every level twofold, so no band's spins are split.", "The ground state's gap with the coupling is from another run, whose band edges were sought in another way.", "Coordinates of k are in the reciprocal axes of the conventional cell.", "The remaining notes are on the crystal's structure and ground state.", "The gap of a halide in r²SCAN+rVV10 is typically 25 to 35% too narrow, by our tests."], "values": {"r²SCAN_gap_without_the_coupling_eV": 1.21, "r²SCAN_gap_with_the_coupling_eV": 1.09, "valence_top_at": "near k = (0.67, 0, 0.17)", "conduction_bottom_at": "zone-boundary point k = (0, 1, 0)", "valence_spin_splitting_meV": 0, "valence_spin_splitting_coefficient_α_eV_Å": 0, "conduction_spin_splitting_meV": 0, "conduction_spin_splitting_coefficient_α_eV_Å": 0}, "structure": {"cell": {"a": 8.88, "b": 11.2, "c": 6.437, "beta": 106.07}, "sites": [["Cs", "2a", 0, 0, 0], ["I", "2d", 0, 0.5, 0.5], ["Br", "4i", 0.2161, 0, 0.5743], ["Br", "8j", 0.1655, 0.3079, 0.8592]], "relaxed_in": "r²SCAN+rVV10", "starting_structure": "a calculated one from the Alexandria database"}, "ground_state": {"method": "r²SCAN+rVV10", "program": "dft", "energy_above_hull_meV_per_atom": 55, "magnetic_order": "none"}, "notes_on_the_results": {"notes": ["Without the coupling, neither edge is a threefold level that lies clear of the other bands, so no split-off energy is given."]}, "run_times": {"this_property": ["r²SCAN single point, 2 runs (8 atoms): 9 s (36 k-points) and 33 s (144 k-points) on 4 vCPUs (Intel Xeon).", "r²SCAN single point with band energies (8 atoms, 36 k-points, bands at 91 k-points): 11 s on 16 vCPUs (Intel Xeon).", "r²SCAN single point with band energies, 5 runs (8 atoms, 36 k-points): from 12 s (bands at 26 k-points) to 28 s (bands at 45 k-points) on 4 vCPUs (Intel Xeon), summing to 96 s.", "r²SCAN+SOC single point with band energies (8 atoms, 36 k-points, with a search for the band edges over many further k-points): 28 s on 16 vCPUs (Intel Xeon).", "Together these used 20 vCPU-minutes."]}}